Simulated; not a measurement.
{"formula": "Ag3RhF6", "space_group": "P2_1/c", "property": "relaxed structure and formation energy", "method": {"name": "r²SCAN", "program": "dft", "known_error": "On oxides and halides in our tests, it missed measured formation enthalpies by 0.07 eV per atom and volumes by 1% on average. Its competing phases and elements may have used any of our builds. Put on one zero, their energies agreed within 0.13 meV per atom in nine of ten, but about one magnetic run in fifty ended in another state."}, "notes": ["A learned potential took the relaxation's first steps, and DFT finished it. No distortion of lower symmetry was looked for, except any that an order of spins or orbitals brings, so the crystal may be unstable against one.", "The hull is built from a list of measured and predicted phases of these elements, in the same method. Most of those were relaxed by a learned potential and then loosely by DFT, which in a few left the potential's cell as it was.", "In our tests the cohesive energies of 22 transition metals missed by 0.4 eV per atom on average, and a compound carries its elements' errors in proportion.", "A label such as Ag1 counts that element's sites, in the structure's order.", "The formation energy is relative to fcc Ag, fcc Rh and F₂ molecules.", "r²SCAN puts Cu's and Ag's filled d levels too high, so such a compound's gap is typically 1 to 2 eV too narrow, and can close."], "values": {"formation_energy_eV_per_atom": -1.463, "energy_above_hull_meV_per_atom": 0, "cohesive_energy_eV_per_atom": 3.4, "band_gap_eV": 1.37, "gap_is_direct": true, "least_direct_gap_eV": 1.37, "density_g_per_cm3": 6.38, "volume_Å3_per_atom": 14.06, "magnetic_order": "none", "dimensions_of_bonding": 3, "is_polar": false, "nearest_neighbours_Å": {"Rh–F": 1.99, "Ag–F": 2.39}, "neighbours": {"Ag1": "6 F (2 at 2.39, 2 at 2.42 and 2 at 2.48 Å) and 2 Ag at 3.18 Å [AgF₆ octahedron, angles 78 to 102°]", "Ag2": "7 F at 2.41 to 2.72 Å and 1 Ag at 3.18 Å [1 more F at 3.14 Å]", "Rh": "6 F at 1.99 Å [RhF₆ octahedron]", "F1": "1 Rh at 1.99 Å and 4 Ag at 2.42 to 2.72 Å", "F2": "1 Rh at 1.99 Å and 3 Ag (1 at 2.41, 1 at 2.48 and 1 at 2.59 Å)", "F3": "1 Rh at 1.99 Å and 3 Ag (1 at 2.39, 1 at 2.43 and 1 at 2.48 Å)"}, "shortest_distances_of_other_pairs_Å": {"Ag–Rh": 3.35}, "lowest_mixture_of_other_formulas": [{"formula": "AgRhF4", "space_group": "P2_1/c", "share_of_atoms": 0.6, "formation_energy_eV_per_atom": -1.613, "structure_is_by_analogy": true}, {"formula": "AgF", "space_group": "P6_3/mmc", "share_of_atoms": 0.4, "formation_energy_eV_per_atom": -1.159, "structure_is_from": "our own calculations"}], "energy_above_that_mixture_meV_per_atom": -32}, "structure": {"cell": {"a": 5.704, "b": 6.183, "c": 9.381, "beta": 121.79}, "sites": [["Ag", "2a", 0, 0, 0], ["Ag", "4e", 0.2074, 0.0722, 0.7479], ["Rh", "2d", 0.5, 0, 0.5], ["F", "4e", 0.1669, 0.1651, 0.4521], ["F", "4e", 0.2652, 0.7359, 0.4212], ["F", "4e", 0.4072, 0.0644, 0.2683]], "relaxed_in": "r²SCAN", "before_relaxation": {"source": "a guess, made by putting other elements into another crystal's structure, and relaxing or resizing it with learned potentials", "space_group": "P2_1/c", "cell": {"a": 5.606, "b": 6.214, "c": 9.542, "beta": 121.54}, "sites": [["Ag", "2a", 0, 0, 0], ["Ag", "4e", 0.2088, 0.0737, 0.752], ["Rh", "2d", 0.5, 0, 0.5], ["F", "4e", 0.1627, 0.1627, 0.455], ["F", "4e", 0.2704, 0.7341, 0.4232], ["F", "4e", 0.4065, 0.0672, 0.2737]]}}, "notes_on_the_results": {"notes": ["Through its 6 F, Ag1 shares faces with 2 Ag, edges with 2 Ag, and corners with 4 Ag (Ag–F–Ag 107 to 113°) and 6 Rh. Through its 7 F, Ag2 shares a face with 1 Ag, edges with 4 Ag and 3 Rh, and corners with 6 Ag and 1 Rh. Through its 6 F, Rh shares edges with 6 Ag, and corners with 8 Ag.", "The AgF in the mixture lies 20 meV per atom below a measured form, which is in space group Fm-3m (COD 9008598).", "Another structure of this formula, one from Alexandria in space group C2/m, lies 4 meV per atom above the crystal, which counts as a tie, and its volume is about 2% smaller.", "The relaxed crystal is itself among the listed phases, one built by analogy with a form of Rb₃RhF₆.", "No moments survive from a start with parallel spins.", "The band gap is direct, at Γ."]}, "run_times": {"relaxation_and_ground_state": ["The learned potential PET-MAD, first guess at the structure, which DFT may not use (20 atoms): 23 s on 4 vCPUs (AMD EPYC).", "r²SCAN single point (20 atoms, 36 k-points, spin-polarised): 20 s on 4 vCPUs (AMD EPYC).", "r²SCAN single point (20 atoms, 140 k-points): 10 s on 16 vCPUs (AMD EPYC).", "r²SCAN relaxation (20 atoms, 36 k-points, 6 steps): 12 s on 16 vCPUs (AMD EPYC).", "r²SCAN single point with band energies (20 atoms, 36 k-points, bands at 96 k-points): 13 s on 16 vCPUs (AMD EPYC).", "r²SCAN single point with band energies (20 atoms, 36 k-points, bands at 5 k-points): 15 s on 4 vCPUs (AMD EPYC).", "Together these used 13 vCPU-minutes."]}}